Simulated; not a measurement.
{"film": "amorphous Ga–Zn oxide (Ga:Zn = 2:1)", "defect": "one added H", "method": "Plane-wave PAW DFT in VASP 6.6.1, with the potentials In_d, Ga_d_GW, Zn, O and H, at 450 eV, in a periodic amorphous cell of about 72 metal atoms, made self-consistent at the one k-point (¼, ¼, ¼). Each run begins with a rough one in PBEsol, which in a charged cell gives a BRMIX warning, as it starts from neutral atoms. Every run is a single point at a structure that r²SCAN relaxed in our DFT code, in a cell that a learned potential had quenched. A defect's structure is a minimum from a search about one site. It needn't be the lowest there, nor its charge the stable one. The cell has one defect for about 100 O, and a uniform background cancels any charge. Its O are matched to the perfect film's by the least movement, which also names any vacant site, and a distance from the defect is from the nearest of that site and its H. r²SCAN and LAK are meta-GGAs, and HSE06 is a screened hybrid. A shift is a core electron's binding energy, as XPS sees it, less its element's mean in the perfect cell. An initial-state shift has no hole, and is that of the depth of r²SCAN's 1s level, for the metals too. A shift with the hole comes from the cost in total energy of taking an electron from one atom's O 1s, In 3d, Ga 2p or Zn 2p shell and out of the cell, while the valence electrons relax, without spin, and the atoms and the other core electrons are held. That cost less the 1s level's depth is set against its mean over eight O, or two atoms of that metal, drawn at random from the perfect cell, and the difference is added to the initial-state shift. A defect's cell is aligned with the perfect one on the levels of the half of the atoms that lie furthest from the defect. The atoms described are any hydroxyl's O, the nearest metal to any H on metal and, where electrons are trapped, the nearby metal or pair of metals whose spheres gain most s electrons in r²SCAN. Beside an H, those must also match the metals that hold the electrons in our DFT code. If that leaves no O or no metal, the most changed one is added, which is that within 4 Å whose 1s level the defect moves most, up or down. In, Ga and Zn count as bonded to O within 2.65, 2.35 and 2.5 Å, and to H within 2.45, 2.2 and 2.25, and H to O within 1.3.", "film's_making": "The film is modelled by 8 cubic, periodic and stoichiometric cells of 168 atoms, with no surface and no hydrogen of their own. A learned potential cooled each from a melt, at 10 K/ps from 1,900 to 700 K, at no pressure. r²SCAN relaxed the cells to zero pressure, though a cube keeps a shear stress of about 1 GPa, and aged them: it put a vacancy (neutral, and +2) or a proton at each O, or a hydride beside each metal atom, relaxed, undid that and relaxed again, and kept any form that was over 0.04 eV lower with no O–O or metal–metal bond. A wider search can still find lower ones. A sputtered or ALD film isn't made so, and its structure may differ.", "known_errors": "An initial-state shift can have the wrong sign beside a defect: in our first 450 or so defects, r²SCAN's hole added 0.4 to 1.0 eV at a hydroxyl, and took 0.3 to 1.0 eV from a metal with trapped electrons, 0.2 ± 0.1 from a hydride's metal and 0.1 ± 0.2 from an O beside a vacancy. Beside a charged defect that was alone, with no free carriers, the shifts would be roughly 0.2 eV higher for each positive charge and lower for each negative one, which can be 100% of them, and that isn't added. The few drawn atoms leave the zero of the shifts with a hole unsure by about 0.04 eV, or 8% of a shift of 0.5 eV. In five defects' cells, a cutoff of 600 eV or four k-points moved r²SCAN's shifts by at most 0.01 eV, or 2% of their mean size. Between gases, such shifts were within about 5% of those of PySCF with all electrons, though each metal had only two or three gases. No larger cell was tried, and no second code has repeated a film.", "lab_check": "Against hydroxyls' measured O 1s shifts in eight crystalline hydroxides and oxyhydroxides, r²SCAN's were 14% (0.16 eV) off on average, mostly too small, which passes our bar of 25%. LAK's and HSE06's were 12% off. In amorphous InGaZnO₄, ZnGa₂O₄ and ZnAl₂O₄, seven separations of O 1s from a metal's line, less the same in that metal's own oxide, were 92% (0.23 eV) off in r²SCAN, which misses that bar, though the sources themselves scatter by 0.1 to 0.3 eV. The shifts of metal–metal bonds in GaSe and InSe had the right sign and were 33% too small, but are too few for a test. No shift at a vacancy or a hydride was checked.", "series": "XPS shifts: added H atoms in amorphous Ga–Zn oxide (Ga:Zn = 2:1)", "cell": {"name": "cell 2, site 87", "atoms_with_no_defect": "Ga48 Zn24 O96", "side_Å": 12.77, "film's_density_g/cm³": 5.08}, "charge": "+1", "hydrogen_is": "a hydroxyl", "atoms_within_4_Å_of_the_defect_or_described_below,_by_their_numbers_in_this_cell,_xyz_in_Å": "H 168: 0.00 0.00 0.00; O 87: 0.56 0.77 -0.24; O 101: -1.16 -1.44 0.79; Ga 11: -0.48 2.38 0.01; Ga 1: 2.15 0.72 1.00; O 82: 1.11 -0.06 2.33; Zn 53: -2.53 -0.27 1.19; Zn 63: 0.19 -1.77 2.23; O 93: -2.18 1.87 0.72; Zn 71: -0.10 1.32 2.97; O 148: -1.62 2.30 -1.67; O 88: 0.07 2.85 1.79; O 167: 2.97 1.90 -0.36; Zn 58: 0.30 -2.06 -2.90; O 107: -3.32 -0.08 -1.40; Ga 46: -3.15 1.66 -0.88; O 83: -1.99 0.53 3.04; O 129: 1.47 -0.66 -3.40; O 120: 3.64 -0.62 0.76; O 140: 1.02 -3.40 1.31; Zn 48: -2.34 -2.92 0.56; O 90: 1.24 -3.23 -1.75; Zn 59: 0.75 1.06 -3.66; O 144: 0.39 3.81 -0.79", "about_this_form": ["The film doesn't go back once this defect is undone, so its changes include a lasting rearrangement."], "atoms": [{"line": "O 1s of atom 87", "is": "a hydroxyl's O", "neighbours_(and_how_many_O_each_metal_has)": "Ga at 1.94 Å (5 O), Ga at 2.01 Å (5 O); H at 0.983 Å", "from_the_defect_Å": 0.98, "in_the_perfect_film": "Ga at 1.90 Å (5 O), Zn at 1.90 Å (4 O), Zn at 1.95 Å (4 O)", "moved_from_there_Å": 0.82, "initial-state_shift_in_r²SCAN_eV": 0.58, "of_which_the_change_from_the_perfect_film_eV": 1.08, "shift_with_the_hole_eV": {"r²SCAN": 1.14, "LAK": 1.27, "HSE06": 1.17}}, {"line": "Zn 2p of atom 48", "is": "the most changed metal within 4 Å", "neighbours": "O at 1.91, 1.92, 2.01 and 2.04 Å; nearest metal Zn at 2.73 Å", "from_the_defect_Å": 3.79, "in_the_perfect_film": "O at 1.84, 1.93, 1.97 and 2.05 Å; nearest metal Ga at 2.90 Å", "moved_from_there_Å": 0.17, "initial-state_shift_in_r²SCAN_eV": -0.03, "of_which_the_change_from_the_perfect_film_eV": 0.4, "shift_with_the_hole_eV": {"r²SCAN": -0.06, "LAK": -0.11, "HSE06": -0.06}}], "other_atoms_within_4_Å": {"columns": "the atom (and its neighbours), its distance from the defect in Å, its initial-state shift in r²SCAN, and the change in that from the perfect film, in eV", "rows": ["O 101 (Zn3) 2.01 -0.69 0.54", "Ga 11 (5 O) 2.43 -0.32 0.34", "Ga 1 (5 O, was 4 O) 2.48 0.21 -0.11", "O 82 (GaZn2, was GaZn3) 2.58 -0.80 -0.52", "Zn 53 (4 O) 2.81 0.37 0.38", "Zn 63 (5 O) 2.85 -0.50 -0.07", "O 93 (Ga3Zn) 2.96 -0.08 0.41", "Zn 71 (4 O) 3.25 -0.13 0.12", "O 148 (Ga3) 3.27 -0.32 0.31", "O 88 (GaZn3) 3.37 -0.70 0.03", "O 167 (Ga2Zn2) 3.55 0.49 -0.27", "Zn 58 (3 O) 3.57 0.57 0.01", "O 107 (Ga2Zn) 3.60 0.12 0.27", "Ga 46 (4 O, was 5 O) 3.67 -0.09 0.34", "O 83 (Ga2Zn2, was Ga2Zn) 3.68 0.17 0.74", "O 129 (GaZn2) 3.77 -0.19 0.23", "O 120 (Ga3) 3.77 0.55 -0.09", "O 140 (Ga2Zn) 3.79 -0.30 0.25", "O 90 (Ga2Zn) 3.88 0.32 0.08", "Zn 59 (4 O) 3.88 0.25 0.32", "O 144 (Ga2Zn) 3.91 -0.40 0.00"]}, "initial-state_shifts_in_r²SCAN_of_the_cell's_95_O_other_than_a_hydroxyl's": {"mean_change_from_the_perfect_film_of_the_13_within_4_Å_eV": 0.15, "greatest_eV": {"here": 0.94, "at_the_same_sites_in_the_perfect_film": 0.93}, "number_over_+0.8_eV": {"here": 3, "at_the_same_sites_in_the_perfect_film": 3}}, "rough_addition_to_the_shifts_beside_the_defect_if_it_were_alone,_with_no_background_or_free_carriers,_as_a_point_charge_in_the_film's_calculated_static_permittivity_eV": 0.25, "mean_seconds_for_one_hole_on_16_vCPUs,_with_the_last_two_starting_from_r²SCAN's_orbitals": {"the start in PBEsol": 244, "r²SCAN": 246, "LAK": 289, "HSE06": 2664}, "run_times": ["r²SCAN ground state, with core levels and field gradients, in VASP, 2 runs (168 to 169 atoms): 451 to 506 s each on 16 vCPUs (AMD EPYC, Intel Xeon).", "single points with a core hole in r²SCAN, then LAK, then HSE06, in VASP, 2 runs (169 atoms): 3,112 to 3,776 s each on 16 vCPUs (Intel Xeon).", "LAK ground state, with core levels and field gradients, in VASP (169 atoms): 613 s on 16 vCPUs (AMD EPYC).", "HSE06 ground state, with core levels and field gradients, in VASP (169 atoms): 3,232 s on 16 vCPUs (AMD EPYC)."]}